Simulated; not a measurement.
{"formula": "BaC2O4·2H2O", "space_group": "P2_1/c", "property": "pair of antisites", "of": {"defect": "C and O on each other's sites", "ends_as": "another defect, in which an exchanged atom lies far from the site that it was given", "charge": 0}, "method": {"name": "r²SCAN+rVV10 supercell, relaxed in a fixed cell", "program": "dft", "known_error": "It wasn't checked against measurement; in our tests larger cells changed it by up to 0.52 eV, and may change it by more where the two atoms aren't neighbours or leave their sites."}, "notes": ["Two nearby atoms of unlike elements, from among C and O, were exchanged in a supercell of 104 atoms that repeats every 8.7 Å, and all atoms were relaxed in the fixed cell.", "Only the neutral defect was calculated, though in a crystal with a gap a charged one may cost less.", "An element's sites are numbered in the order in which the structure lists them.", "The remaining notes are on the crystal's structure and ground state.", "The gap in r²SCAN+rVV10 is typically 20 to 30% too narrow, by our tests."], "caution": "Some of these results are doubtful; see the notes after them.", "structure": {"cell": {"a": 7.394, "b": 11.011, "c": 6.994, "beta": 105.9}, "sites": [["Ba", "4e", 0.1941, 0.0093, 0.2888], ["H", "4e", 0.2522, 0.2175, 0.9022], ["H", "4e", 0.3632, 0.5227, 0.2747], ["H", "4e", 0.4058, 0.1109, 0.7366], ["H", "4e", 0.4643, 0.242, 0.4653], ["C", "4e", 0.0378, 0.7469, 0.4894], ["C", "4e", 0.2086, 0.6994, 0.4206], ["O", "4e", 0.0125, 0.6412, 0.9954], ["O", "4e", 0.0615, 0.1652, 0.9622], ["O", "4e", 0.2296, 0.5862, 0.4241], ["O", "4e", 0.3107, 0.7237, 0.8687], ["O", "4e", 0.353, 0.2524, 0.8508], ["O", "4e", 0.4199, 0.028, 0.6902]], "relaxed_in": "r²SCAN+rVV10", "starting_structure": "a calculated one from the Materials Project"}, "values": {"energy_to_exchange_two_nearby_atoms_eV": 4.79}, "ground_state": {"method": "r²SCAN+rVV10", "program": "dft", "energy_above_hull_meV_per_atom": 29, "magnetic_order": "none"}, "notes_on_the_results": {"notes": ["The cheapest pair that stays exchanged is C2–O6 (3.56 Å), whose exchange takes 4.79 eV.", "The exchanged C ends 1.0 Å from the site that it was given, so the energy is that of what the swap turns into, and not of a plain pair of antisites. The distances that shorten by 0.4 Å or more, to under 3.6 Å, are 1 C–O from 2.74 to 1.22 Å, 1 Ba–O from 4.96 to 2.78 Å, 1 Ba–O from 4.50 to 2.82 Å, 1 Ba–H from 4.02 to 3.02 Å, 1 Ba–H from 4.68 to 3.31 Å, 1 H–O from 3.01 to 2.02 Å and 30 more, which may include new bonds. In all, 2 H, 1 O and 1 C move by 1.0 to 2.8 Å.", "The crystal's gap in r²SCAN+rVV10 is 3.77 eV, and the swap leaves 2.0 electrons in it, about 0.3 eV above the valence band, and 2.0 electrons in it, about 0.8 eV above the valence band.", "A learned potential (PET-OMat) gave DFT its first guesses. It also pushed the atoms around this pair to look for other minima, and the lowest that it reached in that way led DFT to the same energy as another starting structure. Also relaxed: C2–O5 (3.25 Å), 0.15 eV higher; C2–O4 (3.03 Å), 4.88 eV higher; C1–O1 (3.60 Å), 5.38 eV higher; C1–O2 (3.19 Å), 7.13 eV higher; C2–O3 (4.21 Å), 7.21 eV higher; C2–O3 (4.24 Å), 7.27 eV higher. C1–O2 (1.26 Å), C1–O1 (1.25 Å), C2–O3 (1.26 Å), C2–O4 (1.25 Å) and C1–O1 (3.78 Å) don't count, since on relaxing one of the two atoms goes back to its own site, or to another site of its element, or a like atom takes the site that it left. But the exchange of C1–O2 (1.26 Å) then leaves another defect, with an atom of O 1.1 Å from the nearest O site. That takes only about 2.3 eV, on the relaxation's k-points and with no further check, so the crystal may disorder more easily than its swap suggests. Further pairs were relaxed only with that potential, which puts C1–O5 (3.37 Å), C1–O5 (3.20 Å), C1–O6 (4.17 Å) and 7 more higher, though it can misrank them. The relaxation kept any symmetry that the pair has, which may be all that stops its atoms from going back."]}, "run_times": {"this_property": ["The learned potential PET-OMat, relaxations of a supercell with an antisite pair, 2 runs (104 atoms): 5.4 min (6 defect positions) and 6.8 min (16 defect positions) on 16 vCPUs (AMD EPYC).", "r²SCAN+rVV10 relaxation in a fixed cell, 20 runs (104 atoms, 6 k-points): from 16 s (6 steps) to 1.8 min (32 steps) on 16 vCPUs, summing to 21 min.", "r²SCAN+rVV10 single point, 40 runs: from 8 s (52 atoms, 12 k-points) to 44 s (104 atoms, 6 k-points, spin-polarised) on 16 vCPUs, summing to 19 min.", "Together these used 14 vCPU-hours.", "Its runs, timed or not, include those on the perfect crystal."]}}